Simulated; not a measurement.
{"formula": "AgSe2", "space_group": "C2/m", "property": "Bader charges", "method": {"name": "r²SCAN+rVV10, with Bader's analysis of the density", "program": "our DFT code", "known_error": "In our tests on over 100 crystals, our DFT code's and VASP's mean charges of an element differed by 0.01 e in the median, and by about 0.3 e at most, in perchlorates, where our DFT code's match a calculation with all the electrons."}, "notes": ["A Bader charge is not an oxidation state: in a salt it's usually smaller, and in an alloy it also counts how the atoms share the space.", "Our own script averages the atoms' charges, and gives any maximum of the density on a bond between two like atoms of a non-metal or metalloid to those atoms.", "Electrons between the atoms, as in an electride, count as an atom's unless the density has a maximum there.", "The remaining notes are on the crystal's structure and ground state.", "r²SCAN+rVV10 puts Cu's and Ag's filled d levels too high, so such a compound's gap is typically 0.6 to 1.1 eV too narrow, and can close."], "caution": "The crystal's structure or ground state is in some doubt; see the notes after the results.", "values": {"mean_charges_e": {"Ag": 0.35, "Se": -0.18}, "mean_basin_volumes_Å3": {"Ag": 18.2, "Se": 25.6}}, "structure": {"cell": {"a": 13.389, "b": 3.893, "c": 5.644, "beta": 109.1}, "sites": [["Ag", "4i", 0.0351, 0, 0.2762], ["Se", "4i", 0.3361, 0, 0.7662], ["Se", "4i", 0.3911, 0, 0.1995]], "relaxed_in": "r²SCAN+rVV10", "starting_structure": "a calculated one from the Alexandria database"}, "ground_state": {"method": "r²SCAN+rVV10", "program": "our DFT code", "energy_above_hull_meV_per_atom": 38, "magnetic_order": "none"}, "notes_on_the_results": {"notes": ["The remaining notes are on the crystal's structure and ground state.", "The crystal lies 38 meV per atom above another structure of this formula, one built by analogy with a form of CuSe₂, in space group Pa-3."]}, "run_times": {"this_property": ["Our DFT code, r²SCAN+rVV10 single point with Bader charges (6 atoms, 648 k-points): 14 s on 16 vCPUs (Intel Xeon)."]}}